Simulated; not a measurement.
{"formula": "CdPuCl6", "space_group": "C2/m", "property": "effective masses", "method": {"name": "r²SCAN+rVV10 without spin–orbit coupling or phonons, as the bare bands' conductivity masses, averaged over each edge's carriers at 300 K", "program": "The DFT code and BoltzTraP2 26.3.1", "known_error": "We have no test on magnets or on bands as narrow as its electrons', whose masses depend strongly on the functional, and whose real carriers often hop as small polarons."}, "notes": ["A carrier's mass is the harmonic mean over directions.", "The distance to the next band is the least at one k-point, among the states within 0.1 eV of the edge.", "A density-of-states mass is that of one band with both spins which would hold as many carriers.", "The moments are held in their order, which a real crystal may have lost at 300 K. Another order, even of nearly the same energy, can halve or double a heavy mass.", "Values are capped at 50 mₑ. A heavier mass is only rough, and the interpolation's noise can make it far too light.", "In reality an actinide's 5f bands are much changed by spin–orbit coupling and by correlation, which are left out, so the figures for any edge that is made of them are only a rough guide.", "Coordinates of k are in the reciprocal axes of the conventional cell.", "The remaining notes are on the crystal's structure and ground state.", "A partly filled 5f shell has several states in r²SCAN, and a calculation can end in one that is up to 0.1 eV per atom above the lowest, with another gap and another ranking of the magnetic orders.", "r²SCAN puts the filled 5f levels of plutonium too high and the empty ones too low, so the real gap may be much wider than r²SCAN's, as it was by 1.5 to 2 eV in our tests of three dioxides.", "r²SCAN+rVV10 can choose the wrong magnetic order, or give one to a crystal that really has none."], "caution": "Some of these results are doubtful; see the notes after them.", "structure": {"cell": {"a": 6.504, "b": 10.872, "c": 6.504, "beta": 107.42}, "sites": [["Cd", "2a", 0, 0, 0], ["Pu", "2d", 0, 0.5, 0.5], ["Cl", "4i", 0.2521, 0, 0.7441], ["Cl", "8j", 0.2499, 0.3373, 0.7527]], "relaxed_in": "r²SCAN+rVV10", "starting_structure": "a calculated one from the Alexandria database"}, "values": {"electron_mass_mₑ": 11, "electron_masses_by_direction_mₑ": {"at 3° from [10−1]": 5.7, "at 3° from [101]": 12, "along b": "over 50"}, "electron_mass_within_layers_mₑ": 7.7, "electron_density_of_states_mass_mₑ": 8.3, "effective_density_of_conduction_states_at_300_K_per_cm3": 6e+20, "conduction_bottom_at": "near k = (0.46, 0, −0.54)", "distance_to_the_next_conduction_band_of_its_spin_eV": 0.19, "distance_to_the_conduction_bottom_of_the_other_spin_eV": 1.08, "hole_mass_mₑ": 2.8, "hole_masses_by_direction_mₑ": {"at 2° from [10−1]": 1.3, "at 2° from [101]": 4.4, "along b": 11}, "hole_mass_within_layers_mₑ": 2.0, "hole_density_of_states_mass_mₑ": 4.1, "effective_density_of_valence_states_at_300_K_per_cm3": 2e+20, "valence_top_at": "zone-boundary point k = (0, 0, 0.5)", "distance_to_the_next_valence_band_of_its_spin_eV": 0.16, "distance_to_the_valence_top_of_the_other_spin_eV": 0.47}, "ground_state": {"method": "r²SCAN+rVV10", "program": "dft", "energy_above_hull_meV_per_atom": 47, "magnetic_order": "ferromagnetic", "kind_of_order_is_decided_in_this_method": false}, "notes_on_the_results": {"notes": ["Electrons, whose edge lies at a point near k = (0.46, 0, −0.54): 5.74 mₑ at 3° from [10−1], 11.8 at 3° from [101] and 240 along b, with a harmonic mean of 11.4. Within the layers the mass runs from 5.74 mₑ at 3° from [10−1] to 11.8 at 3° from [101], with a harmonic mean of 7.72. Their density-of-states mass, that of one band with both spins which would hold as many carriers as all their valleys do, is 8.32 mₑ. At the edge's own wavevector, the next band of its spin lies 0.31 eV higher. Among the states within 0.1 eV of the edge, that vertical distance falls to about 0.19 eV. The other spin's edge lies about 1.08 eV higher.", "HSE06 puts the valence top near k = (0.33, 1, −0.33), so the holes' masses may differ from these.", "The gap of these bands, 1.11 eV, is well under HSE06's, 2.59, so their edges may be other states than the real ones, or have other shapes.", "The remaining notes are on the crystal's structure and ground state.", "The ground state's moments on plutonium are the spins alone, without the orbital moments that spin–orbit coupling brings. The real moments on plutonium, and their order, may be quite different, or they may vanish.", "The magnetic order is undecided, since the lowest states are too close to rank with confidence."]}, "run_times": {"this_property": ["r²SCAN+rVV10 single point with band energies, 6 runs (8 atoms, 192 k-points, spin-polarised): from 22 s (bands at 320 k-points) to 92 s (bands at 304 k-points) on 16 vCPUs, summing to 5.4 min.", "BoltzTraP2, band interpolation and Boltzmann transport (8 atoms, 8 bands, 608 irreducible k-points): 10 s on 4 vCPUs (AMD EPYC).", "Together these used 87 vCPU-minutes."]}}